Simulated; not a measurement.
{"formula": "Bi2MoO6", "space_group": "I-42m", "property": "band gap under pressure", "method": {"name": "r²SCAN, from cells of slightly less and more volume with the shape and atoms relaxed, at 0 K", "program": "dft", "known_error": "In our tests of r²SCAN on nine mostly stiff crystals without moments, the gap's dE/d ln V was on average 1.0 eV from the measured one and its dE/dP 7 meV per GPa, though a soft crystal's error per GPa can be many times that."}, "notes": ["The slopes leave out spin–orbit coupling, which can change them.", "The remaining notes are on the crystal's structure and ground state.", "With spin–orbit coupling a gap in r²SCAN is usually too narrow, so it needn't be nearer the real one than the gap without."], "caution": "Some of these results are doubtful; see the notes after them.", "structure": {"cell": {"a": 4.207, "c": 15.902}, "sites": [["Bi", "4e", 0, 0, 0.3195], ["Mo", "2a", 0, 0, 0], ["O", "4d", 0, 0.5, 0.25], ["O", "8i", 0.2349, 0.2349, 0.0677]], "relaxed_in": "r²SCAN", "starting_structure": "a calculated one from the Alexandria database"}, "values": {"gap_slope_with_pressure_meV_per_GPa": null, "gap_slope_with_log_volume_eV": null, "least_direct_gap_slope_with_log_volume_eV": null, "hydrostatic_bulk_modulus_GPa": 115}, "ground_state": {"method": "r²SCAN", "program": "dft", "energy_above_hull_meV_per_atom": 116, "band_gap_eV": 3.19, "band_gap_with_spin_orbit_eV": 2.6, "magnetic_order": "none"}, "notes_on_the_results": {"notes": ["With 2% less and more volume (steps of 0.02 in ln V), and the shape and atoms relaxed, the pressure changes by +2.41 and −2.19 GPa, which is a bulk modulus of 115 GPa. Each 1% of volume changes a by 0.40% and c by 0.20%.", "The r²SCAN gap changes by −18 meV when squeezed and by +9 meV when stretched. Those make no single slope. The squeezed side alone gives a dE/d ln V of 0.88 eV and the stretched side 0.44, and neither counts as a result.", "The least direct gap changes by −20 meV when squeezed and by +11 meV when stretched. Those make no single slope. The squeezed side alone gives a dE/d ln V of 0.99 eV and the stretched side 0.53, and neither counts as a result.", "A small strain leads to a lower energy, so the structure may be unstable, and these results are for it with its symmetry kept.", "The remaining notes are on the crystal's structure and ground state.", "The crystal lies 116 meV per atom above another structure of this formula, a measured one (COD 9011351) in space group Pca2_1.", "Without spin–orbit coupling, a wide gap in r²SCAN of an oxide of Bi is typically within about 10% of the measured edge of absorption."]}, "run_times": {"this_property": ["r²SCAN relaxation in a fixed cell, 5 runs (9 atoms, 400 k-points): from 13 s (3 steps) to 21 s (4 steps) on 16 vCPUs (Intel Xeon), summing to 76 s.", "r²SCAN single point with band energies, 3 runs (9 atoms, 64 k-points, bands at 44 k-points): 13 s each on 4 vCPUs (Intel Xeon), summing to 39 s.", "Together these used 23 vCPU-minutes."]}}